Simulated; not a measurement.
{"material": "amorphous Zr₀.₈Ta₀.₂O₂.₁ on Si₃Ge", "family": "amorphous insulators on silicon, germanium and other cubic channels", "design": {"channel": "Si3Ge", "host": "Zr", "guest": "Ta", "share": 0.2, "nitrogen": 0}, "what": "one periodic stack of amorphous Zr₀.₈Ta₀.₂O₂.₁ and Si₃Ge(001), with two interfaces", "formula": "Ta8Zr32Ge24O100Si64", "method": "A stack is periodic, with two abrupt interfaces on Si₃Ge(001), and has no native oxide, interlayer, hydrogen or fixed charge. The insulator has just enough extra anions to take the electrons of the faces' cut bonds. The channel is an unstrained, ordered cell of eight atoms, and not a random alloy. The insulator was melted and quenched between the faces by the learned potential PET-MAD, with every mass set to 25 u, under restraints that keep the channel whole, its back bonds free of anions, the anions apart and the film unpolarised. Then r²SCAN relaxed it for up to about eight steps at one k-point, with the channel's inner planes held, and lined up the two sides by the potentials at their atoms. The insulator's edges are medians over 6 cells of the glass alone, which PET-MAD quenched and r²SCAN relaxed. They are from PBE0 with 1/ε∞ of exact exchange, in one snapshot of PET-MAD's zero-point and 300 K vibrations. The channel's edges are HSE06's at r²SCAN's lattice, with the valence edge raised as spin–orbit coupling raises r²SCAN's. The code is our DFT code, but for the channel's lattice and spin–orbit shift and the glass's ε∞, which are VASP's.", "check_against_measurements": {"summary": "This method failed its check, against internal photoemission from one group on 12 channels and photoemission from seven groups on silicon. Between channels, a change in the insulator's conduction edge over the channel's valence edge was 0.68 eV off (root mean square), where 0.5 was allowed and predicting no change gives 0.70. A change of insulator was 0.69 eV off for electrons, against 0.64, and 0.87 for holes, against 0.92. Without silica, both were about twice as far off as predicting no change. Against internal photoemission, the conduction edges of insulators other than silica lay 0.5 eV too low on silicon, on average, and 0.5 eV too high on germanium. Barriers for holes were 0.7 eV too high on average, and Al₂O₃'s and HfO₂'s on silicon 0.9 to 2.3 eV too high. Nine of the alloy channels weren't compared, SiGe among them. The channel's gap, which the barrier for electrons subtracts, is unchecked, as are the density, the permittivity and the bonds.", "properties": {}}, "caveats": ["The potential feels no long-range field, and it sets where the ions near the interface end up, and so the interface's dipole. Melting eight pairs again in r²SCAN moved their mean barriers by up to 0.7 eV, and the standard errors leave that out.", "A stack has a gap if r²SCAN gives it over 0.3 eV at its one k-point. The others are averaged in, and the mean is unsound if they are the majority.", "By our own rule, a cell is partly crystallised if its cations' strongest Bragg peak is over half a perfect crystal's. Glassy ones have 0.15 to 0.4 of it, and some lie between.", "The hybrid's gaps of these glasses can miss those of real films by about 2 eV either way. Silica's is 9.9 eV against a measured 8.9 (Afanas'ev and Stesmans, 2000)."], "against_photoemission": "This very pair wasn't compared. In the check's ZrO₂ on Si, the insulator's conduction edge over the channel's valence edge is 0.57 eV below the median of 3 series of measurements (whose values span 1.0 eV), and the barrier for holes is 0.30 eV above the median of 3 series of measurements (whose values span 0.6 eV). This design may miss by another amount.", "this_stack": {"electron_barrier_ev": null, "hole_barrier_ev": null, "r2scan_gap_at_one_k_point_ev": 1.182}, "mean_of_all_stacks": {"electron_barrier_ev": null, "hole_barrier_ev": null, "percent_with_a_gap": 100.0}, "partly_crystallised": false, "strongest_bragg_peak_of_the_cations": 0.26, "mean_atom_of_the_channel_faces": {"bonds_to_insulator_anions": 2.0, "bonds_to_insulator_cations": 0.0, "bonds_along_the_face": 0.0, "share_with_under_four_bonds": 0.0}, "largest_force_left_ev_angstrom": 0.385, "quench_ps": 13.8, "structure_from_learned_potential": {"lattice_angstrom": [[10.99, 0.0, 0.0], [0.0, 10.99, 0.0], [0.0, 0.0, 32.222]], "sites_fractional": [["Si", 0.0084, 0.0309, 0.4326], ["Si", 0.228, 0.2174, 0.4239], ["Si", 0.0227, 0.5018, 0.4283], ["Si", 0.2231, 0.7189, 0.434], ["Si", 0.5212, 0.0167, 0.418], ["Si", 0.7302, 0.2195, 0.4236], ["Si", 0.5318, 0.5123, 0.4317], ["Si", 0.7368, 0.7183, 0.4244], ["Ge", 0.1233, 0.364, 0.3836], ["Si", 0.3712, 0.1201, 0.3808], ["Ge", 0.1143, 0.8694, 0.3923], ["Si", 0.377, 0.6217, 0.3911], ["Ge", 0.6231, 0.3708, 0.3851], ["Si", 0.879, 0.1242, 0.3828], ["Ge", 0.6278, 0.8625, 0.3829], ["Si", 0.8804, 0.6128, 0.3848], ["Si", 0.9967, 0.2486, 0.3399], ["Ge", 0.2416, 0.9898, 0.3423], ["Si", 0.9977, 0.7483, 0.3433], ["Ge", 0.2539, 0.4995, 0.3434], ["Si", 0.4962, 0.2496, 0.3409], ["Ge", 0.7523, 0.9969, 0.3407], ["Si", 0.4933, 0.743, 0.3425], ["Ge", 0.7504, 0.496, 0.3411], ["Si", 0.1236, 0.1264, 0.2984], ["Si", 0.3764, 0.3736, 0.2984], ["Si", 0.1236, 0.6264, 0.2984], ["Si", 0.3764, 0.8736, 0.2984], ["Si", 0.6236, 0.1264, 0.2984], ["Si", 0.8764, 0.3736, 0.2984], ["Si", 0.6236, 0.6264, 0.2984], ["Si", 0.8764, 0.8736, 0.2984], ["Si", 0.9986, 0.0014, 0.2567], ["Si", 0.2514, 0.2486, 0.2567], ["Si", 0.9986, 0.5014, 0.2567], ["Si", 0.2514, 0.7486, 0.2567], ["Si", 0.4986, 0.0014, 0.2567], ["Si", 0.7514, 0.2486, 0.2567], ["Si", 0.4986, 0.5014, 0.2567], ["Si", 0.7514, 0.7486, 0.2567], ["Ge", 0.1236, 0.3736, 0.2141], ["Si", 0.3764, 0.1264, 0.2141], ["Ge", 0.1236, 0.8736, 0.2141], ["Si", 0.3764, 0.6264, 0.2141], ["Ge", 0.6236, 0.3736, 0.2141], ["Si", 0.8764, 0.1264, 0.2141], ["Ge", 0.6236, 0.8736, 0.2141], ["Si", 0.8764, 0.6264, 0.2141], ["Si", 0.9986, 0.2486, 0.1705], ["Ge", 0.2514, 0.0014, 0.1705], ["Si", 0.9986, 0.7486, 0.1705], ["Ge", 0.2514, 0.5014, 0.1705], ["Si", 0.4986, 0.2486, 0.1705], ["Ge", 0.7514, 0.0014, 0.1705], ["Si", 0.4986, 0.7486, 0.1705], ["Ge", 0.7514, 0.5014, 0.1705], ["Si", 0.1236, 0.1264, 0.1279], ["Si", 0.3764, 0.3736, 0.1279], ["Si", 0.1236, 0.6264, 0.1279], ["Si", 0.3764, 0.8736, 0.1279], ["Si", 0.6236, 0.1264, 0.1279], ["Si", 0.8764, 0.3736, 0.1279], ["Si", 0.6236, 0.6264, 0.1279], ["Si", 0.8764, 0.8736, 0.1279], ["Si", 0.9967, 0.0031, 0.0846], ["Si", 0.2559, 0.2488, 0.0875], ["Si", 0.9958, 0.5009, 0.0866], ["Si", 0.2527, 0.7521, 0.086], ["Si", 0.5013, 0.9991, 0.0839], ["Si", 0.7516, 0.2505, 0.0852], ["Si", 0.4969, 0.5012, 0.0858], ["Si", 0.7512, 0.751, 0.0848], ["Ge", 0.1276, 0.374, 0.0477], ["Si", 0.3848, 0.1371, 0.0431], ["Ge", 0.1242, 0.874, 0.043], ["Si", 0.3806, 0.6334, 0.0434], ["Ge", 0.6176, 0.3702, 0.0434], ["Si", 0.8813, 0.1362, 0.0408], ["Ge", 0.626, 0.8712, 0.0386], ["Si", 0.8758, 0.6258, 0.043], ["Si", 0.0337, 0.2404, 0.0011], ["Ge", 0.239, 0.0285, 0.0027], ["Si", 0.0177, 0.731, 0.0017], ["Ge", 0.2284, 0.5241, 0.0047], ["Si", 0.5179, 0.2383, 0.995], ["Ge", 0.7348, 0.0296, 0.9963], ["Si", 0.5213, 0.7233, 0.9962], ["Ge", 0.7299, 0.5099, 0.0005], ["Zr", 0.7902, 0.2673, 0.6132], ["O", 0.9532, 0.3508, 0.6042], ["O", 0.9398, 0.5766, 0.9067], ["O", 0.3398, 0.7645, 0.8083], ["O", 0.5026, 0.827, 0.8671], ["O", 0.4754, 0.7695, 0.9518], ["O", 0.7204, 0.8411, 0.7849], ["O", 0.9549, 0.7705, 0.7205], ["Zr", 0.5432, 0.6829, 0.6966], ["O", 0.2011, 0.3836, 0.6691], ["Zr", 0.9055, 0.3973, 0.9164], ["O", 0.316, 0.0048, 0.9533], ["O", 0.8323, 0.0984, 0.5829], ["O", 0.4653, 0.3017, 0.9538], ["O", 0.2653, 0.9913, 0.7378], ["Zr", 0.564, 0.6911, 0.9013], ["O", 0.526, 0.2931, 0.538], ["O", 0.911, 0.1281, 0.8287], ["O", 0.4081, 0.5419, 0.7088], ["O", 0.7262, 0.6641, 0.725], ["O", 0.997, 0.3297, 0.9643], ["O", 0.6732, 0.2879, 0.8456], ["O", 0.1668, 0.5094, 0.7397], ["Zr", 0.4074, 0.3637, 0.6896], ["O", 0.2752, 0.4695, 0.9567], ["Zr", 0.5228, 0.8241, 0.807], ["O", 0.5209, 0.4442, 0.4768], ["O", 0.5857, 0.3411, 0.7102], ["O", 0.6144, 0.6482, 0.8286], ["O", 0.0956, 0.9309, 0.6777], ["Zr", 0.0171, 0.559, 0.8463], ["O", 0.6666, 0.4009, 0.5993], ["Zr", 0.6477, 0.4195, 0.5306], ["O", 0.7694, 0.4427, 0.9534], ["O", 0.3007, 0.5111, 0.5158], ["O", 0.9469, 0.5733, 0.78], ["O", 0.1228, 0.608, 0.4378], ["O", 0.0174, 0.2059, 0.5301], ["O", 0.5522, 0.496, 0.8871], ["O", 0.0728, 0.3991, 0.8753], ["Zr", 0.1361, 0.3678, 0.6121], ["O", 0.1188, 0.6329, 0.9871], ["O", 0.4827, 0.691, 0.6327], ["O", 0.7295, 0.747, 0.9091], ["O", 0.3091, 0.2864, 0.7386], ["O", 0.862, 0.4403, 0.8445], ["O", 0.4653, 0.1093, 0.8777], ["O", 0.779, 0.2473, 0.4702], ["O", 0.4218, 0.4248, 0.628], ["O", 0.8063, 0.0148, 0.7267], ["Zr", 0.787, 0.8459, 0.7025], ["Zr", 0.3733, 0.1238, 0.767], ["O", 0.6131, 0.6128, 0.9808], ["O", 0.0928, 0.4936, 0.563], ["O", 0.8011, 0.7691, 0.4659], ["Ta", 0.5805, 0.1444, 0.8333], ["O", 0.2619, 0.716, 0.5825], ["O", 0.1761, 0.7364, 0.7389], ["Ta", 0.0279, 0.6128, 0.7318], ["O", 0.2529, 0.752, 0.4815], ["O", 0.3284, 0.3505, 0.8652], ["Zr", 0.7254, 0.9552, 0.5991], ["Zr", 0.1283, 0.3145, 0.7303], ["O", 0.7686, 0.8269, 0.5594], ["O", 0.3748, 0.1662, 0.6638], ["O", 0.0602, 0.3104, 0.7913], ["Zr", 0.5068, 0.0274, 0.6677], ["Zr", 0.7062, 0.1837, 0.7157], ["O", 0.1884, 0.1463, 0.8925], ["O", 0.4401, 0.8722, 0.5423], ["O", 0.498, 0.0078, 0.8], ["O", 0.2936, 0.2825, 0.4624], ["Zr", 0.3721, 0.8442, 0.6019], ["Zr", 0.213, 0.0652, 0.6572], ["O", 0.0975, 0.7141, 0.8794], ["Zr", 0.8519, 0.2935, 0.8082], ["O", 0.1241, 0.1328, 0.9854], ["O", 0.3527, 0.9212, 0.6595], ["Ta", 0.5452, 0.5298, 0.6139], ["O", 0.1912, 0.5973, 0.8201], ["O", 0.6427, 0.5444, 0.665], ["Zr", 0.8373, 0.1302, 0.5169], ["Zr", 0.752, 0.4604, 0.713], ["O", 0.8151, 0.5317, 0.5298], ["Ta", 0.4878, 0.0131, 0.5188], ["O", 0.615, 0.1334, 0.983], ["O", 0.8845, 0.7059, 0.8392], ["O", 0.8126, 0.8698, 0.6443], ["O", 0.5569, 0.5624, 0.5569], ["O", 0.2587, 0.1381, 0.8117], ["O", 0.9299, 0.0216, 0.4758], ["Zr", 0.9075, 0.7593, 0.9042], ["O", 0.7151, 0.1455, 0.7837], ["O", 0.7904, 0.3152, 0.6723], ["Zr", 0.3936, 0.4287, 0.9143], ["O", 0.3566, 0.6231, 0.8922], ["O", 0.4198, 0.4953, 0.7973], ["O", 0.1115, 0.164, 0.7011], ["O", 0.5989, 0.8598, 0.6908], ["Zr", 0.3211, 0.6115, 0.7664], ["O", 0.5413, 0.9554, 0.608], ["O", 0.0066, 0.9531, 0.7727], ["O", 0.8345, 0.3103, 0.7456], ["O", 0.9463, 0.9351, 0.8812], ["O", 0.2629, 0.8962, 0.8736], ["O", 0.479, 0.7233, 0.753], ["Zr", 0.8333, 0.9977, 0.7915], ["Ta", 0.3148, 0.0392, 0.8972], ["Zr", 0.1938, 0.6488, 0.5318], ["O", 0.6554, 0.0472, 0.5285], ["O", 0.3511, 0.116, 0.5256], ["O", 0.2481, 0.3027, 0.5631], ["O", 0.1278, 0.1805, 0.6148], ["O", 0.7964, 0.3008, 0.5445], ["O", 0.9368, 0.5146, 0.697], ["Ta", 0.2577, 0.7211, 0.8603], ["O", 0.6345, 0.6184, 0.4398], ["Ta", 0.8375, 0.0591, 0.8909], ["O", 0.241, 0.9897, 0.5922], ["Zr", 0.176, 0.2725, 0.8455], ["O", 0.6235, 0.1171, 0.4312], ["Zr", 0.7686, 0.6586, 0.7951], ["Zr", 0.3678, 0.3495, 0.5131], ["Zr", 0.5697, 0.4486, 0.8243], ["O", 0.5378, 0.1024, 0.7239], ["O", 0.4891, 0.2505, 0.7999], ["O", 0.7093, 0.0203, 0.8525], ["Zr", 0.1823, 0.134, 0.5564], ["Zr", 0.9589, 0.4023, 0.5333], ["O", 0.6988, 0.4803, 0.7778], ["O", 0.0213, 0.7154, 0.5264], ["O", 0.4707, 0.97, 0.4633], ["O", 0.7838, 0.0098, 0.9434], ["Ta", 0.1201, 0.9007, 0.7331], ["O", 0.8706, 0.2211, 0.9003], ["O", 0.9537, 0.7973, 0.9634], ["O", 0.6771, 0.1142, 0.6524], ["O", 0.9892, 0.4441, 0.4734], ["Zr", 0.8491, 0.7126, 0.522], ["O", 0.1279, 0.1189, 0.4422]]}, "structure_after_r2scan": {"lattice_angstrom": [[10.99, 0.0, 0.0], [0.0, 10.99, 0.0], [0.0, 0.0, 32.222]], "sites_fractional": [["Si", 0.0075, 0.0342, 0.4311], ["Si", 0.2282, 0.2191, 0.4243], ["Si", 0.0244, 0.508, 0.4264], ["Si", 0.2239, 0.7221, 0.432], ["Si", 0.5232, 0.0197, 0.4218], ["Si", 0.7314, 0.2242, 0.4224], ["Si", 0.5319, 0.5163, 0.4293], ["Si", 0.7355, 0.7215, 0.4239], ["Ge", 0.1249, 0.3663, 0.3835], ["Si", 0.3736, 0.1206, 0.383], ["Ge", 0.1129, 0.8713, 0.392], ["Si", 0.3772, 0.6249, 0.3903], ["Ge", 0.6227, 0.3731, 0.384], ["Si", 0.8795, 0.1281, 0.3823], ["Ge", 0.6246, 0.8659, 0.3842], ["Si", 0.8807, 0.6181, 0.3846], ["Si", 0.9987, 0.2503, 0.3393], ["Ge", 0.2437, 0.9924, 0.3427], ["Si", 0.9985, 0.7497, 0.3424], ["Ge", 0.2551, 0.5011, 0.3427], ["Si", 0.4961, 0.2484, 0.3408], ["Ge", 0.7518, 0.9979, 0.3409], ["Si", 0.4945, 0.7451, 0.342], ["Ge", 0.7522, 0.4985, 0.3406], ["Si", 0.1236, 0.1264, 0.2984], ["Si", 0.3764, 0.3736, 0.2984], ["Si", 0.1236, 0.6264, 0.2984], ["Si", 0.3764, 0.8736, 0.2984], ["Si", 0.6236, 0.1264, 0.2984], ["Si", 0.8764, 0.3736, 0.2984], ["Si", 0.6236, 0.6264, 0.2984], ["Si", 0.8764, 0.8736, 0.2984], ["Si", 0.9986, 0.0014, 0.2567], ["Si", 0.2514, 0.2486, 0.2567], ["Si", 0.9986, 0.5014, 0.2567], ["Si", 0.2514, 0.7486, 0.2567], ["Si", 0.4986, 0.0014, 0.2567], ["Si", 0.7514, 0.2486, 0.2567], ["Si", 0.4986, 0.5014, 0.2567], ["Si", 0.7514, 0.7486, 0.2567], ["Ge", 0.1236, 0.3736, 0.2141], ["Si", 0.3764, 0.1264, 0.2141], ["Ge", 0.1236, 0.8736, 0.2141], ["Si", 0.3764, 0.6264, 0.2141], ["Ge", 0.6236, 0.3736, 0.2141], ["Si", 0.8764, 0.1264, 0.2141], ["Ge", 0.6236, 0.8736, 0.2141], ["Si", 0.8764, 0.6264, 0.2141], ["Si", 0.9986, 0.2486, 0.1705], ["Ge", 0.2514, 0.0014, 0.1705], ["Si", 0.9986, 0.7486, 0.1705], ["Ge", 0.2514, 0.5014, 0.1705], ["Si", 0.4986, 0.2486, 0.1705], ["Ge", 0.7514, 0.0014, 0.1705], ["Si", 0.4986, 0.7486, 0.1705], ["Ge", 0.7514, 0.5014, 0.1705], ["Si", 0.1236, 0.1264, 0.1279], ["Si", 0.3764, 0.3736, 0.1279], ["Si", 0.1236, 0.6264, 0.1279], ["Si", 0.3764, 0.8736, 0.1279], ["Si", 0.6236, 0.1264, 0.1279], ["Si", 0.8764, 0.3736, 0.1279], ["Si", 0.6236, 0.6264, 0.1279], ["Si", 0.8764, 0.8736, 0.1279], ["Si", 0.9951, 0.0046, 0.0845], ["Si", 0.2537, 0.2513, 0.0875], ["Si", 0.9948, 0.5021, 0.0871], ["Si", 0.25, 0.7546, 0.0859], ["Si", 0.4993, 0.0006, 0.084], ["Si", 0.7501, 0.2509, 0.0855], ["Si", 0.4948, 0.5026, 0.0862], ["Si", 0.7488, 0.7532, 0.0848], ["Ge", 0.1252, 0.3762, 0.0474], ["Si", 0.3816, 0.1385, 0.0431], ["Ge", 0.1205, 0.8758, 0.042], ["Si", 0.3773, 0.6344, 0.0436], ["Ge", 0.6157, 0.3715, 0.0441], ["Si", 0.8786, 0.1375, 0.0403], ["Ge", 0.6227, 0.8737, 0.0379], ["Si", 0.8745, 0.6276, 0.0437], ["Si", 0.0296, 0.2437, 0.0012], ["Ge", 0.2335, 0.0328, 0.0038], ["Si", 0.0131, 0.7316, 0.0015], ["Ge", 0.2249, 0.5277, 0.0051], ["Si", 0.5151, 0.2405, 0.9961], ["Ge", 0.7301, 0.0327, 0.9969], ["Si", 0.5185, 0.7231, 0.997], ["Ge", 0.729, 0.5122, 0.0027], ["Zr", 0.7908, 0.2813, 0.6105], ["O", 0.9505, 0.3643, 0.6018], ["O", 0.9238, 0.5801, 0.9057], ["O", 0.3261, 0.7643, 0.8072], ["O", 0.4891, 0.8426, 0.8653], ["O", 0.4694, 0.7651, 0.9519], ["O", 0.7031, 0.8534, 0.7849], ["O", 0.9416, 0.7785, 0.7205], ["Zr", 0.5301, 0.6989, 0.693], ["O", 0.2134, 0.4022, 0.6617], ["Zr", 0.8962, 0.4, 0.9176], ["O", 0.3065, 0.0064, 0.9531], ["O", 0.8338, 0.1092, 0.5825], ["O", 0.4629, 0.3066, 0.9548], ["O", 0.2534, 0.9959, 0.7427], ["Zr", 0.549, 0.7023, 0.8987], ["O", 0.5265, 0.3108, 0.5398], ["O", 0.8924, 0.1385, 0.8273], ["O", 0.3947, 0.5591, 0.7044], ["O", 0.7061, 0.6757, 0.7247], ["O", 0.9957, 0.3341, 0.964], ["O", 0.6533, 0.2963, 0.8458], ["O", 0.1505, 0.5068, 0.738], ["Zr", 0.3944, 0.3857, 0.6809], ["O", 0.2692, 0.4717, 0.9565], ["Zr", 0.5041, 0.8339, 0.8046], ["O", 0.5195, 0.4448, 0.4743], ["O", 0.578, 0.3542, 0.7066], ["O", 0.5934, 0.6597, 0.8258], ["O", 0.0872, 0.947, 0.6792], ["Zr", 0.9982, 0.5608, 0.8445], ["O", 0.673, 0.4215, 0.5965], ["Zr", 0.6502, 0.4302, 0.5261], ["O", 0.7628, 0.4414, 0.9553], ["O", 0.3061, 0.5214, 0.5161], ["O", 0.9287, 0.5797, 0.778], ["O", 0.1264, 0.6092, 0.4403], ["O", 0.015, 0.2132, 0.5285], ["O", 0.541, 0.5068, 0.8854], ["O", 0.0666, 0.4094, 0.8765], ["Zr", 0.1345, 0.3797, 0.6077], ["O", 0.1143, 0.6341, 0.9864], ["O", 0.476, 0.706, 0.628], ["O", 0.7151, 0.7534, 0.9075], ["O", 0.3238, 0.3005, 0.7306], ["O", 0.8473, 0.4409, 0.8472], ["O", 0.4558, 0.1108, 0.877], ["O", 0.7775, 0.2565, 0.4696], ["O", 0.4268, 0.4419, 0.6194], ["O", 0.7936, 0.0256, 0.7256], ["Zr", 0.7776, 0.858, 0.7004], ["Zr", 0.371, 0.14, 0.7612], ["O", 0.6123, 0.614, 0.9832], ["O", 0.0911, 0.5007, 0.5579], ["O", 0.7946, 0.7768, 0.4659], ["Ta", 0.5681, 0.1513, 0.8325], ["O", 0.2435, 0.7223, 0.5813], ["O", 0.1613, 0.7396, 0.7372], ["Ta", 0.0127, 0.6166, 0.7302], ["O", 0.2553, 0.7612, 0.4791], ["O", 0.3208, 0.3544, 0.8661], ["Zr", 0.7216, 0.9707, 0.5967], ["Zr", 0.1384, 0.3111, 0.7415], ["O", 0.7684, 0.8343, 0.5609], ["O", 0.3654, 0.1751, 0.6572], ["O", 0.0265, 0.3369, 0.7953], ["Zr", 0.4959, 0.0415, 0.6615], ["Zr", 0.6933, 0.1945, 0.7125], ["O", 0.1898, 0.1367, 0.8835], ["O", 0.4281, 0.8621, 0.5412], ["O", 0.4765, 0.0186, 0.7981], ["O", 0.2871, 0.2822, 0.4649], ["Zr", 0.3556, 0.8474, 0.5992], ["Zr", 0.2015, 0.0785, 0.6545], ["O", 0.0793, 0.715, 0.877], ["Zr", 0.8369, 0.3057, 0.8065], ["O", 0.1206, 0.1367, 0.9848], ["O", 0.3444, 0.9322, 0.6572], ["Ta", 0.5503, 0.5482, 0.6082], ["O", 0.1732, 0.598, 0.8174], ["O", 0.6347, 0.5634, 0.6619], ["Zr", 0.8353, 0.136, 0.5149], ["Zr", 0.7356, 0.4688, 0.7108], ["O", 0.8178, 0.5391, 0.5272], ["Ta", 0.4894, 0.0105, 0.5257], ["O", 0.6121, 0.137, 0.9824], ["O", 0.8652, 0.7066, 0.8384], ["O", 0.808, 0.8867, 0.6435], ["O", 0.5692, 0.5819, 0.5515], ["O", 0.2182, 0.208, 0.7905], ["O", 0.9281, 0.0267, 0.4747], ["Zr", 0.8942, 0.7624, 0.9041], ["O", 0.6948, 0.1523, 0.7823], ["O", 0.7808, 0.3254, 0.6699], ["Zr", 0.3896, 0.4317, 0.9157], ["O", 0.3426, 0.6269, 0.8909], ["O", 0.4045, 0.5043, 0.7942], ["O", 0.1129, 0.1875, 0.6999], ["O", 0.5901, 0.8733, 0.6859], ["Zr", 0.3077, 0.6191, 0.7626], ["O", 0.5285, 0.9824, 0.5989], ["O", 0.993, 0.962, 0.7723], ["O", 0.8132, 0.319, 0.7436], ["O", 0.9305, 0.9376, 0.8785], ["O", 0.2509, 0.8909, 0.8727], ["O", 0.4597, 0.7404, 0.7489], ["Zr", 0.8179, 0.0081, 0.7905], ["Ta", 0.3122, 0.0299, 0.8968], ["Zr", 0.1903, 0.657, 0.5273], ["O", 0.6609, 0.0509, 0.5301], ["O", 0.3576, 0.1179, 0.5299], ["O", 0.2445, 0.3085, 0.5604], ["O", 0.1211, 0.1912, 0.6117], ["O", 0.7939, 0.3079, 0.5428], ["O", 0.915, 0.5321, 0.6942], ["Ta", 0.2402, 0.7173, 0.8582], ["O", 0.6374, 0.6179, 0.44], ["Ta", 0.8254, 0.0624, 0.891], ["O", 0.2259, 0.9952, 0.5911], ["Zr", 0.1643, 0.2849, 0.847], ["O", 0.6288, 0.1195, 0.4315], ["Zr", 0.7506, 0.6695, 0.7934], ["Zr", 0.3693, 0.359, 0.5126], ["Zr", 0.552, 0.4565, 0.8231], ["O", 0.5212, 0.1137, 0.7194], ["O", 0.4707, 0.2571, 0.7995], ["O", 0.6949, 0.0306, 0.8522], ["Zr", 0.1789, 0.1397, 0.5536], ["Zr", 0.9572, 0.4076, 0.5296], ["O", 0.687, 0.4869, 0.779], ["O", 0.0181, 0.7267, 0.5229], ["O", 0.4795, 0.9801, 0.4687], ["O", 0.7752, 0.0075, 0.9432], ["Ta", 0.1088, 0.9073, 0.734], ["O", 0.8679, 0.221, 0.902], ["O", 0.9465, 0.7948, 0.9627], ["O", 0.6693, 0.1224, 0.65], ["O", 0.9858, 0.4452, 0.4702], ["Zr", 0.8456, 0.7216, 0.5214], ["O", 0.1277, 0.1197, 0.442]]}, "definitions": "The barrier for holes is the channel's valence edge less the insulator's, and that for electrons is the insulator's conduction edge less the channel's. By our own rule, the glass's valence edge passes over one filled level for every 20 anions, which in oxides usually puts it 0.2 to 0.7 eV under the highest, and with nitrogen can put it further. Its conduction edge passes over up to as many empty levels that are spread over fewer than ten atoms.", "notes_on_the_results": {"why_null": "On silicon, melts by this potential put the conduction edges of Al₂O₃, AlN and ZrO₂ 0.9 to 1.7 eV below those from internal photoemission. Si₃Ge wasn't compared, but its faces are mostly silicon, so its barriers are left null too where the cations are mostly Al or mostly Zr."}, "run_times": ["r²SCAN and HSE06 on the channel's crystal in our DFT code (8 atoms): 120 s on 16 vCPUs (Intel Xeon).", "melt, quench and vibrations of the glass with PET-MAD, 6 runs (93 atoms): 1,764 to 1,951 s each on 4 vCPUs (AMD EPYC).", "r²SCAN relaxation of the glass in our DFT code, 6 runs (93 atoms): 109 to 373 s each on 16 vCPUs (AMD EPYC, Intel Xeon).", "levels of the glass in our DFT code, once with HSE06 and twice with dielectric-dependent PBE0, 6 runs (93 atoms): 173 to 375 s each on 16 vCPUs (AMD EPYC).", "melt and quench of the insulator on the channel with PET-MAD, 10 runs (228 atoms): 988 to 1,588 s each on 16 vCPUs (AMD EPYC, Intel Xeon).", "r²SCAN relaxation of the stack in our DFT code, 10 runs (228 atoms): 151 to 380 s each on 16 vCPUs (AMD EPYC, Intel Xeon)."]}